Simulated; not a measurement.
{"formula": "C7H6Cu2I2N2", "space_group": "P2_1/c", "property": "band gap", "method": {"name": "HSE06, without phonons or spin–orbit coupling, but for the values that name the coupling", "program": "dft", "known_error": "In our tests on 80 compounds of Cu or Ag, HSE06 missed the measured gap by 0.35 eV on average, and was usually too narrow."}, "notes": ["The change that spin–orbit coupling makes to the gap is from HSE06 made self-consistent with it.", "Coordinates of k are in the reciprocal axes of the conventional cell.", "The remaining notes are on the crystal's structure and ground state.", "r²SCAN binds monovalent Cu in halides too weakly against divalent Cu and the metal, by 0.3 to 0.5 eV for each Cu atom in our tests against measurement. So it makes the real CuCl, CuBr and CuI unstable, and halides with less Cu too stable."], "structure": {"cell": {"a": 15.566, "b": 4.035, "c": 16.9, "beta": 110.39}, "sites": [["Cu", "4e", 0.0795, 0.0977, 0.2345], ["Cu", "4e", 0.1761, 0.5946, 0.2113], ["C", "4e", 0.1758, 0.6303, 0.549], ["C", "4e", 0.3082, 0.6538, 0.1159], ["C", "4e", 0.3138, 0.6965, 0.5426], ["C", "4e", 0.3842, 0.4962, 0.173], ["C", "4e", 0.3937, 0.699, 0.5236], ["C", "4e", 0.4644, 0.4971, 0.1549], ["C", "4e", 0.469, 0.6467, 0.0816], ["N", "4e", 0.2204, 0.6988, 0.1176], ["N", "4e", 0.2281, 0.5633, 0.5018], ["H", "4e", 0.1056, 0.5486, 0.5315], ["H", "4e", 0.2086, 0.0657, 0.9469], ["H", "4e", 0.3803, 0.1214, 0.7293], ["H", "4e", 0.3972, 0.5847, 0.4668], ["H", "4e", 0.467, 0.1382, 0.4302], ["H", "4e", 0.4751, 0.6225, 0.8019], ["I", "4e", 0.006, 0.1003, 0.3618], ["I", "4e", 0.2515, 0.1169, 0.3167]], "relaxed_in": "r²SCAN+rVV10", "starting_structure": "a measured one from the Crystallography Open Database"}, "values": {"band_gap_eV": 3.61, "gap_type": "direct", "valence_top_at": "zone-boundary point k = (0.5, 0, 0)", "conduction_bottom_at": "zone-boundary point k = (0.5, 0, 0)", "least_direct_gap_eV": 3.61, "band_gap_with_spin_orbit_eV": 3.51, "least_direct_gap_with_spin_orbit_eV": 3.51}, "ground_state": {"method": "r²SCAN+rVV10", "program": "dft", "energy_above_hull_meV_per_atom": 178, "band_gap_eV": 2.59, "band_gap_with_spin_orbit_eV": 2.53, "magnetic_order": "none"}, "notes_on_the_results": {"notes": ["The valence bands are as high at Γ, to within 0.01 eV.", "The remaining notes are on the crystal's structure and ground state.", "Its volume ends 6% smaller than in the measured structure from which it began. The calculation leaves out thermal and zero-point expansion."]}, "run_times": {"this_property": ["HSE06 single point with band energies, 2 runs (76 atoms): 18 s (4 k-points, bands at 1 k-point) and 43 s (6 k-points, bands at 7 k-points) on 32 vCPUs (Intel Xeon).", "HSE06+SOC single point with band energies (76 atoms, 4 k-points, bands at 1 k-point): 4.1 min on 32 vCPUs (Intel Xeon).", "Together these used 2.7 vCPU-hours."]}}